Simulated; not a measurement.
{"formula": "AgHf2(PO4)3", "space_group": "R-3c", "property": "phonon spectrum", "method": {"name": "harmonic phonons by finite displacements in r²SCAN", "program": "The DFT code for the forces and phonopy 4.13 for the interpolation, with our own scripts for the force constants and sums", "known_error": "In our tests of r²SCAN on insulators without moments, the highest optical frequency at Γ, without any longitudinal shift, was typically 1.3% from the measured one (91 crystals) and the entropy at 298 K 1.2% (62), with nine in ten within about 6 and 4%, but one soft polar mode was 30% too low."}, "notes": ["The force constants are from frozen waves at 4 distinct wavevectors, on a superlattice that is at least 17 Å across.", "The LO–TO splitting is from Born charges and ε∞ found by perturbation theory with r²SCAN.", "The optical frequencies at Γ are without the shift of the longitudinal modes.", "The sums over the modes are given whether or not the crystal survives to each temperature, and leave out anharmonicity and thermal expansion.", "An instability between the calculated wavevectors could be missed, as could a weak one to a uniform strain.", "The Debye temperature is that of a Debye spectrum with the same mean frequency, and can lie far from the usual one, which rests on the sound waves.", "The dispersion's lines are in the reciprocal axes of the conventional cell, and run from Γ up to the wave that doubles the primitive cell. A point with * is interpolated, which is least sure for the lowest branches, and can make a real mode imaginary. At ζ = 0 the longitudinal modes have their shift for that direction. Only the lowest and the highest modes are listed, and … stands for the rest.", "Wavevectors q are in the reciprocal axes of the conventional cell.", "The values leave out spin–orbit coupling.", "The remaining notes are on the crystal's structure and ground state.", "r²SCAN puts Cu's and Ag's filled d levels too high, so such a compound's gap is typically 0.8 to 1.5 eV too narrow, and can close."], "values": {"has_imaginary_modes": false, "highest_frequency_cm-1": 1249, "optical_frequencies_at_gamma_cm-1": [18, 18, 25, 25, 62, 62, 71, 91, 92, 92, 101, 101, 104, 113, 123, 125, 125, 126, 128, 128, 145, 145, 153, 159, 181, 189, 189, 190, 190, 195, 205, 213, 213, 214, 216, 219, 219, 234, 234, 275, 282, 282, 285, 285, 285, 298, 298, 299, 315, 315, 372, 379, 379, 403, 403, 410, 410, 420, 422, 428, 428, 434, 434, 546, 546, 548, 552, 552, 560, 562, 562, 573, 574, 574, 577, 631, 631, 632, 642, 642, 656, 1011, 1011, 1012, 1012, 1020, 1020, 1024, 1024, 1031, 1044, 1044, 1044, 1045, 1045, 1054, 1059, 1066, 1066, 1067, 1067, 1089, 1195, 1209, 1219], "highest_longitudinal_frequency_at_gamma_cm-1": 1249, "frequencies_at_zone_boundary_cm-1": {"q = (0, 1/2, 1)": [16, 19, 22, 26, 54, 57, 62, 71, 72, 78, 82, 82, 89, 92, 96, 97, 100, 109, 112, 125, 127, 138, 138, 146, 152, 154, 162, 175, 182, 183, 189, 194, 203, 206, 208, 213, 215, 221, 222, 222, 232, 240, 272, 280, 282, 291, 292, 296, 297, 301, 315, 321, 339, 341, 387, 390, 392, 400, 411, 413, 423, 427, 428, 429, 430, 434, 546, 551, 552, 555, 556, 558, 563, 565, 568, 569, 575, 575, 631, 637, 641, 641, 643, 655, 1010, 1012, 1014, 1014, 1021, 1022, 1022, 1030, 1038, 1038, 1044, 1044, 1049, 1051, 1061, 1064, 1067, 1067, 1069, 1072, 1165, 1207, 1211, 1232], "q = (0, 0, 3/2)": [18, 18, 18, 18, 75, 75, 75, 75, 76, 76, 87, 87, 87, 87, 104, 104, 112, 112, 122, 122, 126, 126, 126, 126, 178, 178, 178, 178, 187, 187, 194, 194, 194, 194, 194, 194, 220, 220, 222, 222, 222, 222, 283, 283, 283, 283, 283, 283, 304, 304, 304, 304, 380, 380, 392, 392, 392, 392, 419, 419, 419, 419, 422, 422, 430, 430, 553, 553, 553, 553, 554, 554, 567, 567, 567, 567, 574, 574, 636, 636, 636, 636, 654, 654, 1012, 1012, 1012, 1012, 1019, 1019, 1019, 1019, 1039, 1039, 1047, 1047, 1047, 1047, 1066, 1066, 1066, 1066, 1069, 1069, 1174, 1174, 1235, 1235], "q = (1/2, 0, 1/2)": [20, 20, 21, 21, 46, 46, 65, 65, 79, 79, 83, 83, 95, 95, 108, 108, 112, 112, 131, 131, 133, 133, 143, 143, 162, 162, 165, 165, 173, 173, 181, 181, 193, 193, 199, 199, 221, 221, 224, 224, 239, 239, 276, 276, 290, 290, 297, 297, 298, 298, 330, 330, 336, 336, 386, 386, 400, 400, 411, 411, 424, 424, 428, 428, 435, 435, 545, 545, 555, 555, 559, 559, 564, 564, 570, 570, 574, 574, 632, 632, 638, 638, 651, 651, 1012, 1012, 1014, 1014, 1018, 1018, 1030, 1030, 1039, 1039, 1045, 1045, 1051, 1051, 1061, 1061, 1067, 1067, 1074, 1074, 1191, 1191, 1218, 1218]}, "dispersion_cm-1": {"(ζ, 0, 0)": {"ζ = 0": [0, 0, 0, 18, 19, 25, 31, 62, 62, 71, 91, 92, 92, 101, 101, 103, 113, 123, 125, 125, 126, "…", 1089, 1192, 1195, 1209, 1219], "ζ = 3/4*": [19, 19, 20, 21, 55, 61, 64, 71, 75, 75, 79, 86, 95, 95, 102, "…", 1076, 1161, 1199, 1219, 1235], "ζ = 3/2": [16, 19, 22, 26, 54, 57, 63, 71, 72, 78, 82, 82, 89, 92, 96, "…", 1072, 1165, 1207, 1211, 1232]}, "(ζ, ζ, 0)": {"ζ = 0": [0, 0, 0, 18, 19, 25, 31, 62, 62, 71, 91, 92, 92, 101, 101, 103, 113, 123, 125, 125, 126, "…", 1089, 1192, 1195, 1209, 1219], "ζ = 1/3*": [18, 21, 22, 22, 45, 46, 57, 58, 72, 78, 82, 86, 88, 92, 96, "…", 1071, 1180, 1205, 1206, 1227], "ζ = 1/2": [16, 19, 22, 26, 54, 57, 63, 71, 72, 78, 82, 82, 89, 92, 96, "…", 1072, 1165, 1207, 1211, 1232]}, "(0, 0, ζ)": {"ζ = 0": [0, 0, 0, 18, 18, 25, 25, 62, 62, 71, 91, 92, 92, 101, 101, 103, 114, 123, 125, 125, 126, 128, 128, 145, 145, "…", 1089, 1108, 1209, 1219, 1249], "ζ = 3/4*": [18, 18, 21, 21, 42, 42, 60, 72, 72, 72, 86, 86, 94, 96, 107, 107, 114, 117, 117, 119, 120, 128, 128, 148, "…", 1078, 1133, 1207, 1218, 1246], "ζ = 3/2": [18, 18, 18, 18, 75, 75, 75, 75, 76, 76, 87, 87, 87, 87, 104, 104, 112, 112, 122, 122, 126, 126, 126, 126, 178, 178, 178, 178, 187, 187, 194, 194, 194, 194, 194, 194, 220, 220, 222, 222, 222, 222, 283, 283, 283, 283, "…", 1047, 1047, 1047, 1047, 1066, 1066, 1066, 1066, 1069, 1069, 1174, 1174, 1235, 1235]}}, "density_of_states": {"bin_width_cm-1": 100, "percent_of_modes": [14, 17, 15, 7, 8, 11, 6, 0, 0, 0, 19, 1, 2]}, "mean_frequency_cm-1": 467, "mean_frequency_by_element_cm-1": {"Ag": 51, "Hf": 163, "P": 660, "O": 504}, "debye_temperature_of_the_mean_frequency_K": 895, "widest_gap_cm-1": 353, "branch_groups": [{"branches": 42, "range_cm-1": [0, 241], "kinetic_energy_percent": {"O": 54, "Hf": 25, "Ag": 14}}, {"branches": 24, "range_cm-1": [272, 435], "kinetic_energy_percent": {"O": 88}}, {"branches": 12, "range_cm-1": [545, 577], "kinetic_energy_percent": {"O": 60, "P": 38}}, {"branches": 6, "range_cm-1": [631, 656], "kinetic_energy_percent": {"O": 66, "P": 33}}, {"branches": 20, "range_cm-1": [1009, 1089], "kinetic_energy_percent": {"O": 73, "P": 27}}, {"branches": 4, "range_cm-1": [1108, 1249], "kinetic_energy_percent": {"O": 67, "P": 33}}], "zero_point_energy_meV_per_atom": 86.8, "vibrational_free_energy_meV_per_atom": {"50 K": 86, "100 K": 84, "200 K": 72, "298 K": 55, "600 K": -32, "1000 K": -199}, "vibrational_entropy_J_per_K_mol_atoms": {"50 K": 2.9, "100 K": 7.0, "200 K": 14.4, "298 K": 20.4, "600 K": 34.0, "1000 K": 45.6}, "isochoric_heat_capacity_J_per_K_mol_atoms": {"50 K": 4.0, "100 K": 8.1, "200 K": 13.4, "298 K": 16.7, "600 K": 21.6, "1000 K": 23.6}, "isochoric_specific_heat_at_298_K_J_per_g_K": 0.402, "mean_on_site_force_constant_N_per_m": {"Ag": 33, "Hf": 415, "P": 1022, "O": 356}, "rms_displacement_along_one_axis_at_298_K_Å": {"Ag": 0.327, "Hf": 0.069, "P": 0.074, "O": 0.114}, "rms_displacement_along_one_axis_at_0_K_Å": {"Ag": 0.075, "Hf": 0.029, "P": 0.039, "O": 0.063}, "rms_displacement_by_axis_at_298_K_Å": {"Ag": {"c": 0.089, "perpendicular to c": 0.396}, "Hf": {"c": 0.064, "perpendicular to c": 0.071}, "P": {"c": 0.08, "perpendicular to c": 0.071}, "O": {"c": 0.113, "perpendicular to c": 0.114}}}, "structure": {"cell": {"a": 8.83, "c": 22.731}, "sites": [["Ag", "6b", 0, 0, 0], ["Hf", "12c", 0, 0, 0.1451], ["P", "18e", 0.2895, 0, 0.25], ["O", "36f", 0.0177, 0.2, 0.195], ["O", "36f", 0.0247, 0.195, 0.9121]], "relaxed_in": "r²SCAN", "starting_structure": "a calculated one from the Materials Cloud three-dimensional crystals database, as copied in the data set Massive Atomic Diversity"}, "ground_state": {"method": "r²SCAN", "program": "dft", "energy_above_hull_meV_per_atom": 0, "magnetic_order": "none"}, "notes_on_the_results": {"notes": ["The zone's boundary is listed only where a wave doubles the cell. The softest mode there has 98% of its kinetic energy on Ag, and moves the atoms mostly perpendicular to c. Ag moves furthest."]}, "run_times": {"this_property": ["r²SCAN single point (36 atoms, 32 k-points): 33 s on 4 vCPUs (AMD EPYC).", "r²SCAN single point, 85 runs: from 19 s (36 atoms, 32 k-points) to 57 s (72 atoms, 16 k-points) on 16 vCPUs (AMD EPYC), summing to 53 min.", "r²SCAN DFPT permittivity and Born charges with their ground state (36 atoms, 25 k-points, further k-points of its own for the field's response): 40 s on 16 vCPUs (AMD EPYC).", "phonopy, phonon spectrum and thermal properties from given force constants (36 atoms): 10 s on 4 vCPUs (AMD EPYC).", "phonopy, phonon density of states from given force constants (36 atoms): 5 s on 4 vCPUs (AMD EPYC).", "phonopy, phonon dispersion from given force constants (36 atoms): 2 s on 4 vCPUs (AMD EPYC).", "Together these used 14 vCPU-hours."]}}